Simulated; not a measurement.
{"formula": "AgMn(SeO4)2", "space_group": "C2/m", "property": "infrared spectrum", "method": {"name": "r²SCAN, from the harmonic vibrations at Γ and the Born charges, with those charges from Berry phases, and with the electronic permittivity in HSE06", "program": "dft", "known_error": "In our tests of r²SCAN on 200 measured infrared and Raman lines of 41 crystals, half of the frequencies were within 1.6% and nine in ten within 7%, soft ones worst, but no intensity was compared with a measurement; none of those tests was on a magnet."}, "notes": ["In our tests HSE06's electronic permittivity was 5% below the measured one in MnO, and 7 to 25% below PBEsol+U's in four oxides.", "By symmetry, the optical modes are 9Ag + 6Bg, seen in Raman spectra alone; and 7Au + 11Bu, seen in infrared spectra alone.", "Only a few kinds of bond are examined in naming a mode's motion, so it may also stretch others.", "The magnetic order has less symmetry than the atoms, and the modes are averaged over its domains, so any splitting that it causes is left out.", "The lines are at their harmonic, transverse frequencies, and a negative one is imaginary. Stability away from Γ wasn't calculated. Intensities are areas, averaged over directions and for a mole of the formula as it's written. A relative one has the largest as 100, and is null where symmetry forbids the line. Brackets give the direction of the field that is absorbed. Only the main shares of the kinetic energy are given.", "The remaining notes are on the crystal's structure and ground state.", "r²SCAN can choose the wrong magnetic order, or give one to a crystal that really has none."], "caution": "Some of these results are doubtful; see the notes after them.", "structure": {"cell": {"a": 7.993, "b": 5.551, "c": 7.284, "beta": 93.92}, "sites": [["Ag", "2a", 0, 0, 0], ["Mn", "2c", 0, 0, 0.5], ["Se", "4i", 0.3682, 0, 0.7259], ["O", "4i", 0.2342, 0, 0.5383], ["O", "4i", 0.2853, 0, 0.9217], ["O", "8j", 0.0136, 0.2566, 0.2935]], "relaxed_in": "r²SCAN", "starting_structure": "a calculated one, made by putting other elements into a structure from the Materials Project or the Crystallography Open Database and relaxing it with the learned potential PET-OMat"}, "values": {"infrared_active_lines": 18, "strongest_line_cm-1": null, "as_calculated_for_the_unstable_structure": {"strongest_line_cm-1": 764, "its_intensity_km_per_mol": 2331, "total_intensity_km_per_mol": 7528, "highest_polar_longitudinal_frequency_cm-1": 949, "lines": [{"frequency_cm-1": -46, "symmetry": "Bg", "relative_intensity": null, "raman_active": true, "kinetic_energy": "O 70%, Se 30%", "motion": "shifts SeO₄ groups"}, {"frequency_cm-1": 50, "symmetry": "Au (∥ b)", "relative_intensity": 1, "raman_active": false, "kinetic_energy": "Ag 70%, O 18%"}, {"frequency_cm-1": 77, "symmetry": "Bu (⊥ b)", "relative_intensity": 0, "raman_active": false, "kinetic_energy": "Ag 73%"}, {"frequency_cm-1": 88, "symmetry": "Bg", "relative_intensity": null, "raman_active": true, "kinetic_energy": "O 95%", "motion": "turns SeO₄ groups"}, {"frequency_cm-1": 112, "symmetry": "Au (∥ b)", "relative_intensity": 0, "raman_active": false, "kinetic_energy": "O 90%", "motion": "turns SeO₄ groups"}, {"frequency_cm-1": 113, "symmetry": "Bu (⊥ b)", "relative_intensity": 2, "raman_active": false, "kinetic_energy": "Ag 69%, O 16%"}, {"frequency_cm-1": 118, "symmetry": "Ag", "relative_intensity": null, "raman_active": true, "kinetic_energy": "Se 54%, O 46%", "motion": "shifts SeO₄ groups"}, {"frequency_cm-1": 155, "symmetry": "Ag", "relative_intensity": null, "raman_active": true, "kinetic_energy": "Se 52%, O 48%", "motion": "shifts SeO₄ groups"}, {"frequency_cm-1": 193, "symmetry": "Au (∥ b)", "relative_intensity": 0, "raman_active": false, "kinetic_energy": "O 99%", "motion": "turns SeO₄ groups"}, {"frequency_cm-1": 194, "symmetry": "Bg", "relative_intensity": null, "raman_active": true, "kinetic_energy": "O 84%, Se 16%", "motion": "turns SeO₄ groups"}, {"frequency_cm-1": 210, "symmetry": "Bu (⊥ b)", "relative_intensity": 5, "raman_active": false, "kinetic_energy": "O 76%", "motion": "turns SeO₄ groups"}, {"frequency_cm-1": 228, "symmetry": "Au (∥ b)", "relative_intensity": 28, "raman_active": false, "kinetic_energy": "Mn 66%, O 33%"}, {"frequency_cm-1": 233, "symmetry": "Bu (⊥ b)", "relative_intensity": 7, "raman_active": false, "kinetic_energy": "Mn 71%, O 18%"}, {"frequency_cm-1": 276, "symmetry": "Ag", "relative_intensity": null, "raman_active": true, "kinetic_energy": "O 81%, Se 19%", "motion": "turns SeO₄ groups"}, {"frequency_cm-1": 324, "symmetry": "Bu (⊥ b)", "relative_intensity": 2, "raman_active": false, "kinetic_energy": "O 84%", "motion": "bends SeO₄ groups"}, {"frequency_cm-1": 333, "symmetry": "Bg", "relative_intensity": null, "raman_active": true, "kinetic_energy": "O 97%", "motion": "bends SeO₄ groups"}, {"frequency_cm-1": 335, "symmetry": "Ag", "relative_intensity": null, "raman_active": true, "kinetic_energy": "O 92%", "motion": "bends SeO₄ groups"}, {"frequency_cm-1": 340, "symmetry": "Au (∥ b)", "relative_intensity": 6, "raman_active": false, "kinetic_energy": "O 76%, Se 20%", "motion": "bends SeO₄ groups"}, {"frequency_cm-1": 355, "symmetry": "Bu (⊥ b)", "relative_intensity": 6, "raman_active": false, "kinetic_energy": "O 43%, Mn 33%, Se 24%", "motion": "bends SeO₄ groups"}, {"frequency_cm-1": 368, "symmetry": "Bg", "relative_intensity": null, "raman_active": true, "kinetic_energy": "O 76%, Se 24%", "motion": "bends SeO₄ groups"}, {"frequency_cm-1": 385, "symmetry": "Au (∥ b)", "relative_intensity": 0, "raman_active": false, "kinetic_energy": "O 76%", "motion": "bends SeO₄ groups"}, {"frequency_cm-1": 396, "symmetry": "Ag", "relative_intensity": null, "raman_active": true, "kinetic_energy": "O 86%", "motion": "bends SeO₄ groups"}, {"frequency_cm-1": 402, "symmetry": "Bu (⊥ b)", "relative_intensity": 27, "raman_active": false, "kinetic_energy": "O 74%, Mn 16%", "motion": "bends SeO₄ groups"}, {"frequency_cm-1": 490, "symmetry": "Ag", "relative_intensity": null, "raman_active": true, "kinetic_energy": "O 84%, Se 16%", "motion": "bends SeO₄ groups"}, {"frequency_cm-1": 513, "symmetry": "Bu (⊥ b)", "relative_intensity": 15, "raman_active": false, "kinetic_energy": "O 61%, Mn 25%", "motion": "bends SeO₄ groups"}, {"frequency_cm-1": 711, "symmetry": "Bg", "relative_intensity": null, "raman_active": true, "kinetic_energy": "O 77%, Se 23%", "motion": "stretches Se–O antisymmetrically"}, {"frequency_cm-1": 764, "symmetry": "Bu (⊥ b)", "relative_intensity": 100, "raman_active": false, "kinetic_energy": "O 86%", "motion": "stretches Se–O antisymmetrically"}, {"frequency_cm-1": 784, "symmetry": "Au (∥ b)", "relative_intensity": 82, "raman_active": false, "kinetic_energy": "O 79%, Se 20%", "motion": "stretches Se–O antisymmetrically"}, {"frequency_cm-1": 790, "symmetry": "Ag", "relative_intensity": null, "raman_active": true, "kinetic_energy": "O 85%, Se 15%", "motion": "stretches Se–O antisymmetrically"}, {"frequency_cm-1": 817, "symmetry": "Bu (⊥ b)", "relative_intensity": 18, "raman_active": false, "kinetic_energy": "O 95%", "motion": "stretches Se–O"}, {"frequency_cm-1": 836, "symmetry": "Ag", "relative_intensity": null, "raman_active": true, "kinetic_energy": "O 99%", "motion": "stretches Se–O symmetrically"}, {"frequency_cm-1": 913, "symmetry": "Bu (⊥ b)", "relative_intensity": 24, "raman_active": false, "kinetic_energy": "O 82%, Se 18%", "motion": "stretches Se–O antisymmetrically"}, {"frequency_cm-1": 933, "symmetry": "Ag", "relative_intensity": null, "raman_active": true, "kinetic_energy": "O 79%, Se 21%", "motion": "stretches Se–O antisymmetrically"}]}}, "ground_state": {"method": "r²SCAN", "program": "dft", "energy_above_hull_meV_per_atom": 67, "magnetic_order": "antiferromagnetic"}, "notes_on_the_results": {"notes": ["The second strongest line, at 784 cm⁻¹, is 82% as strong as the strongest, so a small error could make them change places. No line or strength counts as a value, since the structure is unstable.", "The Born charges, as means over directions and each element's atoms, are 1.41 for Ag, 3.68 for Mn, 4.01 for Se and −1.64 for O. A line's dipole needn't follow from the mean Born charges, since their principal values run from 2.85 to 4.39 for Mn and from −3.74 to −0.79 for O.", "An imaginary frequency means that in r²SCAN the crystal would distort along that vibration. Moving the atoms along the vibration at 46i cm⁻¹ would lower the space group to P-1.", "The remaining notes are on the crystal's structure and ground state.", "Without a U, the gap in r²SCAN of a compound with moments on an open d shell can be several times too narrow."]}, "run_times": {"this_property": ["r²SCAN finite-difference Γ-point phonons with their ground state (24 atoms, 128 k-points, spin-polarised): 36 min on 16 vCPUs (AMD EPYC).", "r²SCAN single point with Berry-phase polarisation, 37 runs (24 atoms, 200 k-points, spin-polarised): 51 s to 1.7 min each on 16 vCPUs (AMD EPYC), summing to 50 min.", "HSE06 single point (24 atoms, 36 k-points, spin-polarised): 2.0 min on 16 vCPUs (AMD EPYC).", "HSE06 DFPT permittivity and Born charges with their ground state (24 atoms, 36 k-points, further k-points of its own for the field's response, spin-polarised): 18 min on 32 vCPUs (AMD EPYC).", "Together these used 33 vCPU-hours."]}}